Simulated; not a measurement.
{"material": "amorphous Si₉₂Al₈ oxide", "family": "silicate glasses and oxynitrides", "design": {"base": "Si", "second": "Al", "second_percent": 8, "third": null, "third_percent": 0, "fourth": null, "fourth_percent": 0, "nitrogen": 0}, "nominal_atomic_percent": {"Al": 2.7, "O": 66.22, "Si": 31.08}, "method": "One cell of this glass, which learned potentials quenched from the melt and DFT then relaxed. One cell's values scatter about the glass's. Springs kept the hot anions from pairing. So fast a quench leaves more disorder than a real glass has, and the composition may really crystallise or unmix. VASP then calculated the cells in r²SCAN+rVV10 at one k-point, without spin. A cell counts as relaxed if no force is over 0.15 eV/Å. A learned potential proposes how the ions follow a strain or a field, and directions in which it slides are pinned. That can leave one cell's modulus a fifth too high. The moduli are Voigt's averages, an upper bound. Neighbours are counted within 1.32 times the cation's usual distance to its three nearest anions, and their means are over the cations. The mean bond length averages each kind of bond's median. The formation energy is from the elements' crystals and molecules, whose runs had their own cutoff and k-meshes, with no correction. The electrons' responses are plain r²SCAN's. The spectrum is of independent electrons on a finer mesh, with the empty bands raised by HSE06's shift. Tauc's line is fitted where α is 30,000 to 200,000 per cm, and no gap is given where it ends well below the cells' lowest transitions. The index is at 633 nm, from ε∞ in a finite field, with that spectrum's dispersion.", "check_against_measurements": {"summary": "Against measurements on dense films and bulk glasses of oxides and oxynitrides, this method's mean error, and its root-mean-square error in a change, were: density 1% low and 5% (45 cases); Young's modulus 18% low and 21% (29 cases); index 1% high and 3% (34 cases); dielectric constant κ 3% low and 37% (76 cases); Tauc gap 13% low and 23% (31 cases, and 1 with no value). Over amorphous materials of all sorts, they were 1% high and 2% for 50 bond lengths, and 1% high and 13% for 53 coordination numbers. No formation energy or thermal conductivity was compared.", "properties": {"density": {"bar": "met", "least_change_taken_as_resolved": "12%"}, "Young's modulus": {"bar": "missed, with an error in a change of 21% (23% among films), against a bar of 11% and 64% for predicting no change", "least_change_taken_as_resolved": "26%"}, "refractive index": {"bar": "missed, with an error in a change of 4.1% among films, against a bar of 3.5% and 19% for predicting no change", "least_change_taken_as_resolved": "7%"}, "dielectric constant κ": {"bar": "missed, with an error in a change of 37% (45% among films), against a bar of 15% and 90% for predicting no change", "least_change_taken_as_resolved": "57%"}, "Tauc gap": {"bar": "missed, with an error in a change of 23%, against a bar of 9% and 39% for predicting no change", "least_change_taken_as_resolved": "26%"}, "mean bond length": {"bar": "missed, with an error in a change of 2.7% among films, against a bar of 2% and 22% for predicting no change", "least_change_taken_as_resolved": "4%"}, "mean coordination number": {"bar": "missed, with an error in a change of 13% (15% among films), against a bar of 10% and 69% for predicting no change", "least_change_taken_as_resolved": "17%"}}}, "atoms_in_the_cell": {"Al": 2, "O": 65, "Si": 31}, "density_g_per_cm3": 2.274, "youngs_modulus_gpa": 77.411, "mean_coordination": 4.0, "mean_bond_length_angstrom": 1.625, "formation_energy_ev_per_atom": -2.978, "static_dielectric_constant": 3.939, "refractive_index": 1.477, "tauc_gap_ev": 7.627, "bulk_modulus_gpa": 43.506, "shear_modulus_gpa": 32.162, "electronic_dielectric_constant": 2.158, "hse06_gap_between_levels_at_gamma_ev": 6.47, "failures": [], "structure_from_the_learned_potential": {"cubic_cell_side_angstrom": 11.292, "positions_angstrom": {"Al": [[8.618, 8.491, 3.575], [8.145, 1.279, 7.0]], "O": [[10.709, 7.494, 0.727], [8.171, 1.494, 8.722], [0.796, 0.094, 0.247], [3.487, 10.657, 0.773], [10.079, 0.318, 4.431], [5.339, 9.098, 11.048], [6.008, 10.385, 1.884], [5.202, 10.989, 4.166], [9.898, 0.104, 1.882], [4.867, 7.286, 9.167], [1.043, 2.091, 4.394], [0.408, 3.849, 8.137], [5.748, 0.429, 11.031], [0.817, 7.987, 4.366], [2.485, 5.92, 9.19], [8.493, 7.777, 10.652], [0.164, 10.913, 8.968], [0.991, 1.532, 7.28], [9.221, 4.872, 6.932], [8.348, 7.086, 7.904], [10.645, 7.065, 6.41], [10.556, 4.124, 4.851], [2.888, 4.81, 4.934], [2.791, 8.125, 7.821], [7.809, 3.934, 5.044], [10.096, 2.433, 2.973], [3.959, 5.89, 7.083], [2.855, 3.447, 7.076], [10.046, 9.916, 11.089], [1.736, 0.368, 2.527], [9.529, 3.621, 9.757], [5.866, 2.937, 3.786], [0.067, 10.502, 6.406], [1.471, 8.661, 1.833], [8.684, 10.938, 6.612], [1.943, 6.648, 0.326], [3.047, 4.297, 11.137], [8.683, 8.774, 1.867], [3.229, 9.057, 3.736], [0.532, 4.694, 10.599], [9.777, 1.296, 10.834], [2.51, 6.554, 3.037], [9.852, 8.895, 8.781], [5.352, 2.479, 1.381], [7.406, 2.529, 10.98], [9.791, 9.141, 4.928], [7.003, 8.985, 8.978], [4.596, 9.857, 8.668], [9.545, 7.023, 3.911], [1.12, 4.232, 3.002], [7.742, 0.645, 3.246], [7.25, 9.407, 4.018], [5.247, 3.991, 6.018], [10.469, 6.0, 8.866], [2.387, 10.707, 7.685], [2.758, 1.814, 0.51], [4.183, 9.556, 6.107], [2.716, 0.073, 4.914], [0.915, 8.733, 10.357], [6.704, 1.796, 6.151], [3.518, 1.998, 3.35], [4.787, 2.642, 10.175], [3.855, 4.373, 2.562], [2.255, 2.437, 9.375], [9.418, 2.3, 6.371]], "Si": [[10.826, 4.485, 9.342], [9.392, 8.394, 0.537], [8.391, 8.192, 9.067], [9.691, 6.277, 7.469], [3.542, 6.785, 8.336], [0.902, 11.261, 7.544], [5.886, 2.035, 11.213], [0.048, 3.226, 3.77], [3.232, 2.786, 10.599], [8.696, 2.236, 10.008], [5.113, 10.484, 0.563], [6.417, 3.115, 5.294], [1.994, 5.385, 10.63], [10.998, 9.57, 9.676], [4.658, 2.967, 2.752], [1.648, 2.844, 7.934], [2.23, 0.377, 0.998], [2.566, 4.969, 3.362], [9.917, 10.624, 5.682], [3.759, 4.515, 6.263], [5.473, 8.775, 9.475], [2.241, 1.174, 3.837], [0.972, 7.898, 0.494], [2.029, 8.072, 3.269], [10.485, 0.19, 0.419], [9.251, 3.757, 5.771], [3.868, 10.232, 4.686], [3.48, 9.564, 7.548], [6.596, 10.711, 3.358], [9.365, 0.96, 3.157], [10.627, 7.666, 4.916]]}}, "structure_relaxed_by_dft": {"cubic_cell_side_angstrom": 11.278, "positions_angstrom": {"Al": [[8.61, 8.472, 3.575], [8.132, 1.269, 6.995]], "O": [[10.697, 7.479, 0.718], [8.16, 1.485, 8.713], [0.797, 0.076, 0.247], [3.487, 10.634, 0.776], [10.075, 0.317, 4.426], [5.34, 9.072, 11.045], [5.999, 10.376, 1.897], [5.202, 10.987, 4.178], [9.886, 0.1, 1.882], [4.852, 7.281, 9.143], [1.048, 2.105, 4.392], [0.405, 3.861, 8.125], [5.75, 0.412, 11.011], [0.823, 7.984, 4.364], [2.476, 5.908, 9.179], [8.478, 7.775, 10.629], [0.163, 10.909, 8.958], [0.975, 1.538, 7.261], [9.215, 4.866, 6.931], [8.337, 7.081, 7.889], [10.644, 7.062, 6.415], [10.548, 4.126, 4.846], [2.869, 4.795, 4.92], [2.77, 8.123, 7.814], [7.801, 3.933, 5.039], [10.092, 2.435, 2.964], [3.938, 5.886, 7.06], [2.848, 3.436, 7.061], [10.037, 9.897, 11.078], [1.73, 0.366, 2.528], [9.518, 3.613, 9.748], [5.871, 2.929, 3.768], [0.073, 10.479, 6.398], [1.464, 8.663, 1.83], [8.676, 10.919, 6.608], [1.947, 6.639, 0.331], [3.055, 4.289, 11.129], [8.679, 8.763, 1.87], [3.23, 9.064, 3.724], [0.535, 4.676, 10.602], [9.765, 1.284, 10.816], [2.516, 6.557, 3.033], [9.835, 8.898, 8.762], [5.338, 2.456, 1.37], [7.397, 2.525, 10.968], [9.785, 9.127, 4.921], [6.986, 8.985, 8.956], [4.578, 9.856, 8.677], [9.534, 7.004, 3.917], [1.119, 4.239, 2.977], [7.736, 0.653, 3.251], [7.252, 9.399, 4.026], [5.231, 3.978, 5.996], [10.456, 6.0, 8.872], [2.383, 10.707, 7.674], [2.748, 1.809, 0.512], [4.177, 9.539, 6.107], [2.713, 0.082, 4.922], [0.92, 8.724, 10.34], [6.698, 1.787, 6.135], [3.52, 1.988, 3.343], [4.777, 2.621, 10.148], [3.857, 4.368, 2.554], [2.24, 2.436, 9.363], [9.404, 2.293, 6.362]], "Si": [[10.813, 4.482, 9.342], [9.377, 8.378, 0.535], [8.374, 8.193, 9.045], [9.685, 6.272, 7.469], [3.524, 6.778, 8.317], [0.898, 11.254, 7.533], [5.878, 2.019, 11.188], [0.053, 3.235, 3.757], [3.224, 2.776, 10.586], [8.686, 2.229, 9.999], [5.114, 10.46, 0.569], [6.408, 3.107, 5.28], [1.996, 5.374, 10.623], [10.987, 9.561, 9.659], [4.657, 2.958, 2.74], [1.637, 2.844, 7.921], [2.229, 0.365, 0.997], [2.566, 4.97, 3.346], [9.909, 10.607, 5.675], [3.744, 4.507, 6.246], [5.461, 8.765, 9.467], [2.237, 1.174, 3.836], [0.974, 7.89, 0.492], [2.031, 8.076, 3.264], [10.473, 0.181, 0.42], [9.244, 3.754, 5.768], [3.868, 10.228, 4.69], [3.471, 9.561, 7.547], [6.593, 10.703, 3.367], [9.358, 0.963, 3.155], [10.621, 7.655, 4.917]]}}, "run_times": ["melt and quench on the learned potential PET-MAD-S 1.6 (with VASP's single points, to correct its pressure), 6 runs (98 to 101 atoms): 4,566 to 6,691 s each on 4 vCPUs (AMD EPYC).", "r²SCAN+rVV10 relaxation in VASP, 6 runs (98 to 101 atoms): 237 to 413 s each on 16 vCPUs (AMD EPYC, Intel Xeon).", "r²SCAN response to a field in VASP, 4 runs (98 to 101 atoms): 972 to 2,317 s each on 16 vCPUs (AMD EPYC).", "r²SCAN response to a field in VASP (again, by damped steps, as the Born charges had missed their sum rule), 4 runs (98 to 101 atoms): 1,485 to 3,186 s each on 16 vCPUs (AMD EPYC).", "r²SCAN+rVV10 force constants in VASP, 4 runs (98 to 101 atoms): 339 to 681 s each on 16 vCPUs (AMD EPYC, Intel Xeon).", "r²SCAN+rVV10 elastic constants in VASP, 6 runs (98 to 101 atoms): 630 to 1,342 s each on 16 vCPUs (AMD EPYC, Intel Xeon).", "HSE06 levels in VASP, 4 runs (98 to 101 atoms): 115 to 207 s each on 16 vCPUs (AMD EPYC).", "r²SCAN optical spectrum in VASP, 4 runs (98 to 101 atoms): 418 to 1,076 s each on 16 vCPUs (AMD EPYC)."]}